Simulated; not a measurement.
{"formula": "Cu3Mo2O9", "space_group": "P-1", "property": "surface energy and band edges", "of": {"face": "(1 1 2)", "termination": "O, with O at 1.65 Å, Mo at 1.76 Å, Cu2O3 at 1.99 Å, O at 2.17 Å, CuO3 at 2.37 Å and Mo at 2.59 Å beneath it as cut"}, "method": {"name": "r²SCAN on a slab", "program": "dft"}, "notes": ["The cut isn't flat, but goes round some atoms.", "The cut breaks 9.3 Cu–O (1.90 to 2.50 Å) bonds per nm², for the two new faces together.", "The slab is bare and stoichiometric. A learned potential (PET-OMat) chose its cut and starting positions, from which r²SCAN relaxed it, with its middle held.", "The remaining notes are on the crystal's structure and ground state.", "r²SCAN can choose the wrong magnetic order, or give one to a crystal that really has none."], "caution": "Some of these results are doubtful; see the notes after them.", "values": {"surface_energy_J_per_m2": null, "ionisation_energy_eV": null, "electron_affinity_eV": null}, "structure": {"cell": {"a": 7.274, "b": 7.779, "c": 8.066, "alpha": 66.25, "beta": 89.92, "gamma": 66.55}, "sites": [["Cu", "2i", 0.0692, 0.1536, 0.4751], ["Cu", "2i", 0.1311, 0.7847, 0.9085], ["Cu", "2i", 0.2895, 0.905, 0.2689], ["Mo", "2i", 0.2042, 0.285, 0.8125], ["Mo", "2i", 0.4381, 0.3292, 0.2921], ["O", "2i", 0.0288, 0.0185, 0.3346], ["O", "2i", 0.1224, 0.5398, 0.7856], ["O", "2i", 0.0925, 0.2896, 0.6177], ["O", "2i", 0.1371, 0.127, 0.0226], ["O", "2i", 0.2565, 0.5941, 0.1626], ["O", "2i", 0.3073, 0.1704, 0.3592], ["O", "2i", 0.3885, 0.7598, 0.8407], ["O", "2i", 0.4232, 0.6969, 0.5133], ["O", "2i", 0.4686, 0.1777, 0.8273]], "relaxed_in": "r²SCAN", "starting_structure": "a calculated one from the Materials Project", "slab": {"atoms": 280, "thickness_A": 17.5, "surface_cell": {"a": 8.27, "b": 26.29, "gamma": 99.3}}}, "ground_state": {"method": "r²SCAN", "program": "dft", "energy_above_hull_meV_per_atom": 2, "magnetic_order": "antiferromagnetic"}, "notes_on_the_results": {"notes": ["More than 3.5 Å below the face, neighbouring atoms move 0.6 Å against each other as the slab relaxes, so it may no longer be a piece of this crystal. So its figures are unreliable, and none is given as a value.", "The remaining notes are on the crystal's structure and ground state.", "Without a U, the gap in r²SCAN of a compound with moments on an open d shell can be several times too narrow."], "on_the_method": {"known_error": "None applies, since it gives no value."}}, "run_times": {"this_property": ["The learned potential PET-OMat, first guess at the structure, which DFT may not use (56 atoms): 17 s on 4 vCPUs (AMD EPYC).", "The learned potential PET-OMat, screening and relaxations of candidate slabs, 6 runs: from 10 s (at most 96 atoms) to 32 min (at most 200 atoms, 13 faces) on 16 vCPUs, summing to 48 min.", "r²SCAN relaxation in a fixed cell, 5 runs (spin-polarised, cell with vacuum): from 2.9 min (112 atoms, 4 k-points, 6 steps) to 6.6 min (168 atoms, 2 k-points, 8 steps) on 16 vCPUs (AMD EPYC), summing to 27 min.", "r²SCAN relaxation in a fixed cell, 4 runs (spin-polarised, cell with vacuum): from 5.8 min (168 atoms, 8 k-points, 5 steps) to 44 min (280 atoms, 8 k-points, 8 steps) on 32 vCPUs, summing to 70 min.", "r²SCAN single point, 3 runs (spin-polarised, cell with vacuum): from 7.2 min (168 atoms, 15 k-points) to 33 min (280 atoms, 15 k-points) on 32 vCPUs, summing to 63 min.", "r²SCAN single point, 10 runs (spin-polarised): from 46 s (56 atoms, 54 k-points) to 11 min (280 atoms, 6 k-points, cell with vacuum) on 16 vCPUs, summing to 40 min.", "r²SCAN single point with band energies, 2 runs (280 atoms, spin-polarised, cell with vacuum): 14 min (8 k-points, bands at 11 k-points) and 27 min (15 k-points, bands at 10 k-points) on 32 vCPUs.", "r²SCAN single point with band energies, 3 runs (spin-polarised): from 19 s (56 atoms, 12 k-points, bands at 1 k-point) to 19 min (280 atoms, 6 k-points, bands at 10 k-points, cell with vacuum) on 16 vCPUs, summing to 29 min.", "HSE06 single point with band energies (56 atoms, 8 k-points, bands at 1 k-point, spin-polarised): 81 s on 32 vCPUs (AMD EPYC).", "HSE06 single point (112 atoms, 4 k-points, spin-polarised, cell with vacuum): 4.7 h on 32 vCPUs (Intel Xeon).", "Together these used 282 vCPU-hours.", "These runs were for 4 cuts of its faces together."]}}